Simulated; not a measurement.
{"formula": "SrFeF5", "space_group": "Immm", "property": "magnetic ordering temperature, exchange couplings and magnons", "method": {"name": "r²SCAN+U (U = 2.5 eV on Fe) fit to collinear orders' energies, with a classical Monte Carlo", "program": "The DFT code and UppASD 6.0.2", "known_error": "On oxides and fluorides with a U it was mostly too low, and came within a quarter of the measured ordering temperature for 7 of 9 in our first test but only 1 of 11 in a second, where it gave 0.1 to 2 times the measured one, and it was far too high for a ferromagnetic iodide."}, "notes": ["The couplings are from the energies of collinear orders, with the relaxed crystal held. 18 runs were made, in cells of up to 28 atoms. The k-meshes have 18 to 48 points.", "The Curie–Weiss temperature is much rougher than an ordering temperature, and can have the wrong sign where couplings compete.", "A coupling's neighbours are the number of such pairs that an atom of its first site has, on average.", "With the same couplings, quantum spins S would have mean-field and Curie–Weiss temperatures (S + 1)/S times as large as these classical ones.", "With a U the couplings and magnons may still be too strong. Classical spins order too low, which can hide that in the temperature.", "The remaining notes are on the crystal's structure and ground state.", "In our tests on five chlorides and bromides, the gap in r²SCAN with a U was up to 1.5 eV too narrow. We have tested no fluoride, whose gap may be several eV too narrow.", "r²SCAN+U can choose the wrong magnetic order, or give one to a crystal that really has none."], "caution": "Some of these results are doubtful; see the notes after them.", "values": {"neel_temperature_K": null, "mean_field_temperature_K": 198, "curie_weiss_temperature_K": -204, "model_keeps_the_order": true, "magnon_bandwidth_meV": 20, "fastest_magnon_speed_km_per_s": 12, "mean_spins_with_what_they_induce_μB": {"Fe": 5.0}, "chief_couplings": [{"pair": "Fe–Fe", "distance_Å": 3.98, "neighbours": 2, "spins": "opposed", "J_meV": -25.7}, {"pair": "Fe–Fe", "distance_Å": 6.77, "neighbours": 2, "spins": "opposed", "J_meV": -0.23}, {"pair": "Fe–Fe", "distance_Å": 7.85, "neighbours": 4, "spins": "parallel", "J_meV": -0.1}, {"pair": "Fe–Fe", "distance_Å": 7.95, "neighbours": 2, "spins": "parallel", "J_meV": -0.25}]}, "structure": {"cell": {"a": 3.977, "b": 6.771, "c": 8.512}, "sites": [["Sr", "2a", 0, 0, 0], ["Fe", "2c", 0.5, 0.5, 0], ["F", "2d", 0.5, 0, 0.5], ["F", "4h", 0, 0.2882, 0.5], ["F", "4i", 0, 0, 0.2782]], "relaxed_in": "r²SCAN+U (U = 2.5 eV on Fe)", "starting_structure": "a calculated one from the Open Quantum Materials Database"}, "ground_state": {"method": "r²SCAN+U", "program": "dft", "energy_above_hull_meV_per_atom": 45, "magnetic_order": "antiferromagnetic"}, "notes_on_the_results": {"notes": ["They are fitted to E = −Σ J e·e over pairs of unit vectors, so a positive J favours parallel spins. There are 6 couplings, out to 8.1 Å, which take in those of longer bonds. Of the couplings, 2 are too small to tell from none, and taken as none. The fit misses the energies by 0.06 meV per spin, where those energies span 52 meV per spin.", "All of one atom's couplings add up to: Fe +51.1 meV. In such a sum each counts as positive where it favours this order. In the model, parallel spins lie 52 meV per spin above this order, with the structure held.", "In the model this order is stable against every small turn, so no spiral, canting or other order lies lower.", "In a classical Monte Carlo (UppASD) it orders at 11 K, against 198 K in mean field. Its couplings of over a twentieth of the strongest join the spins only into chains. The Monte Carlo's figure then rests on what little holds the order together, and on the shape of the sample that was simulated, so it isn't given as a value. Whether and where the real crystal orders would also depend on quantum fluctuations and on the anisotropy, which is left out.", "The magnons are from linear spin-wave theory without anisotropy. The long waves' speed in the slowest direction couldn't be settled.", "The remaining notes are on the crystal's structure and ground state.", "The crystal's relaxation began in space group P-1 with 7 atoms in the primitive cell, and ended within 0.03 Å of the higher symmetry of space group Immm.", "The crystal lies 45 meV per atom above another structure of this formula, a measured one (COD 1525539) in space group P2_1/c."]}, "run_times": {"this_property": ["r²SCAN+U single point, 16 runs (spin-polarised): from 5 s (14 atoms, 48 k-points) to 24 s (28 atoms, 3×3×3 k-mesh) on 16 vCPUs (Intel Xeon), summing to 3.2 min.", "r²SCAN+U single point, 2 runs (14 atoms, 40 k-points, spin-polarised): 18 to 21 s each on 4 vCPUs (Intel Xeon).", "UppASD, classical Heisenberg Monte Carlo temperature scan with the model's ground state and spin waves (2 spins and 10 couplings per cell, supercells of some thousands of spins): 27 s on 16 vCPUs (AMD EPYC).", "Together these used 61 vCPU-minutes."]}}